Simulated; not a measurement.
{"formula": "K2USnTe4", "space_group": "P2/m", "property": "relaxed structure and formation energy", "method": {"name": "r²SCAN+rVV10", "program": "dft", "known_error": "On compounds of Pa to Cm in our tests, with or without rVV10, it missed over 50 measured formation enthalpies by 0.07 to 0.08 eV per atom and 147 volumes by 2.2% on average. Its competing phases and elements may have used any of our builds. Put on one zero, their energies agreed within 0.13 meV per atom in nine of ten, but about one magnetic run in fifty ended in another state."}, "notes": ["A learned potential took the relaxation's first steps, and DFT finished it. No distortion of lower symmetry was looked for, except any that an order of spins or orbitals brings, so the crystal may be unstable against one.", "The values with spin–orbit coupling rest on a further run, with no atom moved and the spins started along c. All the others leave it out. With Pa to Cm we haven't tested the coupling's effect on the formation energy against measurement, and it can differ much between functionals and between programs.", "The hull is built from a list of measured and predicted phases of these elements, in the same method. Most of those were relaxed by a learned potential and then loosely by DFT, which in a few left the potential's cell as it was.", "In our tests the cohesive energies of Th to Cm missed by up to 1 eV per atom.", "A label such as K1 counts that element's sites, in the structure's order.", "The formation energy is relative to bcc K, α-U, grey Sn and trigonal Te.", "Our list of phases has no other structure of this formula, so none was compared.", "A partly filled 5f shell has several states in r²SCAN, and a calculation can end in one that is up to 0.1 eV per atom above the lowest, with another gap and another ranking of the magnetic orders.", "The moments on uranium are the spins alone, without the orbital moment, which opposes the spin and is usually as large or larger. The real moments on uranium, and their order, may be quite different, or they may vanish.", "Uranium has no stable isotope, so this crystal is radioactive.", "Its gap is called direct or indirect in the zone of the magnetic cell, which is twice as large as the crystal's primitive cell and folds its bands.", "With moments on an open 5f shell, the gap in r²SCAN+rVV10 was typically one to two thirds of HSE06's in our tests, both without spin–orbit coupling, which may narrow them.", "With spin–orbit coupling a gap in r²SCAN+rVV10 is usually too narrow, so it needn't be nearer the real one than the gap without.", "r²SCAN+rVV10 can choose the wrong magnetic order, or give one to a crystal that really has none."], "values": {"formation_energy_eV_per_atom": -0.993, "energy_above_hull_meV_per_atom": 1, "cohesive_energy_eV_per_atom": 3.66, "band_gap_eV": 0.51, "gap_is_direct": false, "least_direct_gap_eV": 0.56, "density_g_per_cm3": 5.42, "volume_Å3_per_atom": 36.2, "magnetic_order": "antiferromagnetic", "kind_of_order_is_decided_in_this_method": true, "net_moment_μB_per_formula_unit": 0.0, "formation_energy_with_spin_orbit_eV_per_atom": -0.988, "band_gap_with_spin_orbit_eV": 0.34, "dimensions_of_bonding": 3, "is_polar": false, "nearest_neighbours_Å": {"U–Te": 3.03, "Sn–Te": 3.17, "K–Te": 3.45}, "neighbours": {"K1": "6 Te (2 at 3.45 and 4 at 3.48 Å) [KTe₆ octahedron, angles 80 to 100°]", "K2": "6 Te (4 at 3.54 and 2 at 3.58 Å) [KTe₆ octahedron, angles 80 to 100°]", "U": "6 Te (2 at 3.03 and 4 at 3.12 Å) [UTe₆ octahedron, angles 86 to 94°]", "Sn": "6 Te (2 at 3.17 and 4 at 3.18 Å) [SnTe₆ octahedron, angles 84 to 96°]", "Te1": "2 U at 3.12 Å, 1 Sn at 3.17 Å and 3 K (1 at 3.45 and 2 at 3.54 Å)", "Te2": "1 U at 3.03 Å, 2 Sn at 3.18 Å and 3 K (2 at 3.48 and 1 at 3.58 Å)"}, "lowest_mixture_of_other_formulas": [{"formula": "K3U2SnTe6", "space_group": "C2/m", "share_of_atoms": 0.75, "formation_energy_eV_per_atom": -1.092, "structure_is_from": "Alexandria"}, {"formula": "K2SnTe3", "space_group": "Cmce", "share_of_atoms": 0.188, "formation_energy_eV_per_atom": -0.839, "structure_is_from": "the Materials Project"}, {"formula": "SnTe", "space_group": "Fm-3m", "share_of_atoms": 0.062, "formation_energy_eV_per_atom": -0.283, "structure_is_from": "the Materials Project"}], "energy_above_that_mixture_meV_per_atom": 1}, "structure": {"cell": {"a": 7.977, "b": 4.559, "c": 8.359, "beta": 107.72}, "sites": [["K", "1a", 0, 0, 0], ["K", "1e", 0.5, 0.5, 0], ["U", "1f", 0, 0.5, 0.5], ["Sn", "1g", 0.5, 0, 0.5], ["Te", "2m", 0.2304, 0, 0.7107], ["Te", "2n", 0.2497, 0.5, 0.2899]], "relaxed_in": "r²SCAN+rVV10", "before_relaxation": {"source": "a calculated one from the Alexandria database", "space_group": "P2/m", "cell": {"a": 8.069, "b": 4.581, "c": 8.48, "beta": 107.56}, "sites": [["K", "1a", 0, 0, 0], ["K", "1e", 0.5, 0.5, 0], ["U", "1f", 0, 0.5, 0.5], ["Sn", "1g", 0.5, 0, 0.5], ["Te", "2m", 0.2261, 0, 0.7055], ["Te", "2n", 0.2493, 0.5, 0.2931]]}}, "notes_on_the_results": {"notes": ["Through its 6 Te, U shares edges with 2 U and 4 Sn. Through its 6 Te, Sn shares edges with 4 U and 2 Sn. That count leaves out K.", "The relaxed crystal is itself among the listed phases, one from Alexandria.", "Spin–orbit coupling changes the gap by at most a third, and on average narrows the direct gaps by under a third of the least one, so the bands are taken not to be inverted by it."]}, "run_times": {"relaxation_and_ground_state": ["The learned potential PET-OMat, first guess at the structure, which DFT may not use (8 atoms): 9 s on 4 vCPUs (Intel Xeon).", "r²SCAN+rVV10 single point, 7 runs (8 atoms): from 33 s (48 k-points, light settings) to 1.8 min (32 k-points, spin-polarised) on 4 vCPUs (Intel Xeon), summing to 7.5 min.", "r²SCAN+rVV10 single point, 4 runs (spin-polarised): from 22 s to 3.5 min (both of those: 16 atoms, 24 k-points, light settings) on 16 vCPUs (Intel Xeon), summing to 5.6 min.", "r²SCAN+rVV10 relaxation, 4 runs (spin-polarised): from 86 s (8 atoms, 128 k-points, 2 steps) to 4.2 min (8 atoms, 140 k-points, 7 steps) on 16 vCPUs (Intel Xeon), summing to 11 min.", "r²SCAN+rVV10 single point, 4 runs (16 atoms, spin-polarised, light settings): from 11 s (24 k-points) to 21 s (3×3×3 k-mesh) on 16 vCPUs (Intel Xeon), summing to 59 s.", "r²SCAN+rVV10 single point with band energies, 4 runs (16 atoms, spin-polarised): from 2.3 min (64 k-points, bands at 10 k-points) to 7.3 min (64 k-points, bands at 81 k-points) on 16 vCPUs, summing to 16 min.", "r²SCAN+rVV10+SOC single point with band energies, 2 runs (16 atoms, 24 k-points): 78 s (bands at 10 k-points) and 1.9 min (with a search for the band edges over many further k-points) on 16 vCPUs (Intel Xeon).", "Together these used 10 vCPU-hours."]}}